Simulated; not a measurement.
{"formula": "Cu2ZnSiTeS3", "space_group": "Cm", "property": "electronic permittivity and Born charges", "method": {"name": "HSE06 perturbation theory, with the ions held, on the structure from r²SCAN", "program": "dft", "known_error": "In our tests of HSE06 on 19 crystals without moments, the electronic permittivity was typically 2% from the measured one, and at worst 35% too low."}, "notes": ["Those differ slightly, which adds to the error of any difference between the runs, and can by itself fail a check.", "The indices and the reflectance, at normal incidence, hold well below the gap and above the vibrations, and the polarisability is by Clausius and Mossotti's relation. A single permittivity is a mean over directions, and the single index and the reflectance follow from the mean electronic permittivity. The principal indices are listed lowest first, and the birefringence is their spread.", "Tensors have x along a and y in the plane of a and b, and a Born tensor is that of the atom at its site's listed position, with a row for each direction of the field. An element's sites are numbered in the structure's order.", "The structure's stability wasn't tested in HSE06.", "The values leave out spin–orbit coupling.", "The remaining notes are on the crystal's structure and ground state.", "r²SCAN puts Cu's and Ag's filled d levels too high, so such a compound's gap is typically 0.6 to 1.1 eV too narrow, and can close."], "caution": "Some of these results are doubtful; see the notes after them.", "structure": {"cell": {"a": 7.723, "b": 7.565, "c": 6.612, "beta": 124.77}, "sites": [["Cu", "4b", 0, 0.2187, 0], ["Zn", "2a", 0.4912, 0, 0.46], ["Si", "2a", 0.9632, 0, 0.4617], ["Te", "2a", 0.3554, 0, 0.7403], ["S", "2a", 0.8618, 0, 0.7052], ["S", "4b", 0.3581, 0.2681, 0.2246]], "relaxed_in": "r²SCAN", "starting_structure": "a calculated one from the Open Quantum Materials Database"}, "values": {"electronic_permittivity": 6.83, "refractive_index": 2.61, "principal_refractive_indices": [2.562, 2.612, 2.665], "birefringence": 0.103, "reflectance_below_the_gap": 0.199, "electronic_polarisability_Å3_per_formula_unit": 25.0, "electronic_permittivity_tensor": [[6.87, 0, 0.1], [0, 6.56, 0], [0.1, 0, 7.05]], "born_charges_e": [{"site": "Cu", "mean": 0.77, "tensor": [[0.72, 0.04, 0.01], [-0.07, 0.77, 0.01], [0.06, -0.06, 0.82]]}, {"site": "Zn", "mean": 2.19, "tensor": [[2.42, 0, -0.07], [0, 2.48, 0], [-0.03, 0, 1.68]]}, {"site": "Si", "mean": 2.82, "tensor": [[2.8, 0, 0.02], [0, 2.83, 0], [0, 0, 2.84]]}, {"site": "Te", "mean": -1.05, "tensor": [[-1.61, 0, -0.03], [0, -0.53, 0], [-0.1, 0, -1.01]]}, {"site": "S1", "mean": -1.83, "tensor": [[-2.56, 0, 0.3], [0, -1.19, 0], [0.3, 0, -1.74]]}, {"site": "S2", "mean": -1.83, "tensor": [[-1.24, -0.13, -0.11], [-0.02, -2.56, -0.24], [-0.14, -0.27, -1.7]]}]}, "ground_state": {"method": "r²SCAN", "program": "dft", "energy_above_hull_meV_per_atom": 50, "magnetic_order": "none"}, "notes_on_the_results": {"notes": ["The field's k-mesh was a little too coarse. So HSE06's response is corrected by two thirds of the change that r²SCAN shows from that mesh to a converged one, since HSE06's electronic permittivity changed by about that share in our tests. Uncorrected, the mean electronic permittivity is 6.63.", "Where the gap without exact exchange is narrow or closed, as it is here, HSE06's electronic permittivity can be far off."]}, "run_times": {"this_property": ["HSE06 single point (8 atoms, 60 k-points): 24 s on 16 vCPUs (AMD EPYC).", "HSE06 DFPT permittivity and Born charges with their ground state (8 atoms, 60 k-points): 10 min on 16 vCPUs (AMD EPYC).", "r²SCAN DFPT permittivity and Born charges with their ground state (8 atoms, 60 k-points): 55 s on 16 vCPUs (AMD EPYC).", "r²SCAN DFPT permittivity and Born charges with their ground state (8 atoms, 128 k-points, further k-points of its own for the field's response): 36 s on 16 vCPUs (AMD EPYC).", "Together these used 3.3 vCPU-hours."]}}